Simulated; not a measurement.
{"formula": "BaGeF6", "space_group": "R-3", "property": "electric field gradients and quadrupole couplings", "method": {"name": "r²SCAN", "program": "dft", "known_error": "In our tests on 74 crystals, 83 quadrupole couplings of various elements lay typically 10% from the measured ones, and within 25% four times in five, though small ones can be far off."}, "notes": ["The gradients are for atoms at rest. Vzz is the tensor's principal value of largest size. A coupling is the size of eQVzz/h, for the isotope's tabulated quadrupole moment Q (Stone, IAEA, INDC(NDS)-0833, 2021).", "The remaining notes are on the crystal's structure and ground state.", "The gap of a halide in r²SCAN is typically 25 to 35% too narrow, by our tests."], "values": {"sites": {"Ba": {"Vzz_1e21_V_per_m2": 2.59, "asymmetry": 0.0, "Vzz_axis": "along c", "isotope": "137Ba", "quadrupole_coupling_size_MHz": 14.8, "highest_NQR_line_MHz": 7.39}, "Ge": {"Vzz_1e21_V_per_m2": -1.14, "asymmetry": 0.0, "isotope": "73Ge", "quadrupole_coupling_size_MHz": 5.41, "highest_NQR_line_MHz": 0.902}, "F": {"Vzz_1e21_V_per_m2": 13.4, "asymmetry": 0.26}}}, "structure": {"cell": {"a": 7.292, "c": 7.108}, "sites": [["Ba", "3a", 0, 0, 0], ["Ge", "3b", 0, 0, 0.5], ["F", "18f", 0.0795, 0.2257, 0.6515]], "relaxed_in": "r²SCAN", "starting_structure": "a calculated one from the Alexandria database"}, "ground_state": {"method": "r²SCAN", "program": "dft", "energy_above_hull_meV_per_atom": 0, "magnetic_order": "none"}, "run_times": {"this_property": ["r²SCAN single point with electric field gradients (8 atoms, 325 k-points): 9 s on 4 vCPUs (AMD EPYC)."]}}